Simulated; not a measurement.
{"formula": "CeBiNpN2", "space_group": "I4mm", "property": "plasma frequency and Fermi velocity", "method": {"name": "r²SCAN", "program": "The DFT code and BoltzTraP2 26.3.1", "known_error": "In our tests on 28 metals, its plasma frequencies missed the measured ones by 13% in the median and were mostly too high, most of all in the magnets Fe and FeSn, at 1.7 and 2.6 times the measured."}, "notes": ["BoltzTraP2 interpolated the bands from 2236 irreducible k-points. The sums over the Fermi surface are at 300 K, without spin–orbit coupling. The plasma frequency is Drude's, unscreened. All electrons are taken to have one mean free path λ, which isn't calculated. Correlations that make electrons heavier are left out.", "In reality an actinide's 5f bands are much changed by spin–orbit coupling and by correlation, which are left out, so these figures are only a rough guide wherever those bands reach the Fermi level.", "These are the figures of the magnetic order that is given, and can change much with that order.", "Where Ce's 4f states lie at the Fermi level, their correlation can make the real velocity and plasma frequency far lower.", "The remaining notes are on the crystal's structure and ground state.", "r²SCAN leaves the 4f electron of trivalent Ce at the Fermi level, which can make an insulator a metal. A partly filled 4f shell has several states in r²SCAN, and a calculation can end in one that is up to 0.1 eV per atom above the lowest.", "A partly filled 5f shell has several states in r²SCAN, and a calculation can end in one that is up to 0.1 eV per atom above the lowest, with another gap and another ranking of the magnetic orders. In our tests, r²SCAN's volumes for metals with moments on uranium, plutonium or americium ran from 6% too small to 15% too large.", "The ground state's moments on neptunium are the spins alone, without the orbital moments that spin–orbit coupling brings. The real moments on neptunium, and their order, may be quite different, and in many such metals they vanish.", "DFT can miss strong correlation in the 5f bands of neptunium, so the real states at the Fermi level may be quite different.", "r²SCAN can give a metal moments that are too large, or that the real one lacks, and can choose the wrong order."], "values": {"plasma_frequency_eV": 3.51, "rms_fermi_velocity_1e5_m_per_s": 5.18, "resistivity_times_mean_free_path_1e-16_ohm_m2": 25.3, "lowest_plasma_frequency_eV": 0.46, "highest_plasma_frequency_eV": 4.28, "resistivity_times_mean_free_path_along_best_axis_1e-16_ohm_m2": 17.2, "resistivity_times_mean_free_path_along_worst_axis_1e-16_ohm_m2": 417, "spin_polarisation_of_current_percent": -29}, "structure": {"cell": {"a": 3.939, "c": 13.669}, "sites": [["Ce", "2a", 0, 0, 0], ["Bi", "2a", 0, 0, 0.3309], ["Np", "2a", 0, 0, 0.6617], ["N", "4b", 0, 0.5, 0.0862]], "relaxed_in": "r²SCAN", "starting_structure": "a calculated one from the Alexandria database"}, "ground_state": {"method": "r²SCAN", "program": "dft", "energy_above_hull_meV_per_atom": 8, "magnetic_order": "ferromagnetic"}, "notes_on_the_results": {"notes": ["The plasma frequency is 4.28 eV in the ab plane and 0.46 along c, with a root mean square of 3.51.", "The resistivity times λ is 17.2 × 10⁻¹⁶ Ω m² in the ab plane and 417 along c, with a harmonic mean of 25.3.", "The mean plasma frequency is 2.09 eV for the majority spin and 2.82 eV for the minority spin, which add in squares. In these sums the two spins have 0.28 and 0.09 states per eV and atom, with root-mean-square velocities of 3.54 and 8.48 × 10⁵ m/s. With one relaxation time, the current's spin polarisation is 29%, in favour of the minority spin."]}, "run_times": {"this_property": ["r²SCAN single point with band energies, 8 runs (5 atoms, 972 k-points, spin-polarised): from 37 s (bands at 322 k-points) to 2.8 min (bands at 1,118 k-points) on 16 vCPUs, summing to 13 min.", "BoltzTraP2, band interpolation and Boltzmann transport, 4 runs (5 atoms, 8 bands): from 18 s (152 irreducible k-points) to 63 s (2,236 irreducible k-points) on 4 vCPUs (AMD EPYC), summing to 2.1 min.", "Together these used 3.7 vCPU-hours."]}}